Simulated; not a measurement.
{"formula": "HgTe", "space_group": "P3_221", "property": "Seebeck coefficient against doping and temperature", "of": {"carriers": "holes"}, "method": {"name": "Boltzmann equation at a constant relaxation time, on HSE06's bands with spin–orbit coupling, as our own script fitted them to its levels and r²SCAN's", "program": "The DFT code and BoltzTraP2 26.3.1", "known_error": "In our tests on 16 doped crystals with gaps under 1 eV in r²SCAN, it missed 66 measured coefficients by 20 μV/K in the median, and nine in ten by under 70. Our checks add no k-points between the lines that a note describes, so a value can occasionally be off by several times what they show, above all where many bands cross near an edge, as in a supercell."}, "notes": ["Each mass is that of one parabolic band with as many holes and the same conductivity or Seebeck coefficient. Those are of the holes alone, and count the undoped crystal's own among them.", "The values without an axis are for grains of all orientations side by side.", "While one sign of carrier conducts, the coefficient depends on how the relaxation time changes with energy, and not on its length. The second set of values has scattering in proportion to the density of states, which in doped crystals missed measurements by more, nearly always falling short, and sometimes had the wrong sign.", "The highest power factor is sought among the dopings of 10¹⁷ to 10²¹ per cm³ that give the coefficient the carriers' own sign, and leave the Fermi level within 0.5 eV of the gap.", "Doping only moves the Fermi level in the static crystal's bands, which is crude at 10²¹ per cm³. Phonon drag and polarons are left out, and whether the crystal can be so doped or so heated isn't calculated.", "The remaining notes are on the crystal's structure and ground state.", "Without spin–orbit coupling, a narrow gap in r²SCAN+rVV10 of a compound of Sb, Te, Hg or Tl can be too wide as well as too narrow."], "caution": "Some of these results are doubtful; see the notes after them.", "structure": {"cell": {"a": 4.558, "c": 10.284}, "sites": [["Hg", "3a", 0.3374, 0, "2/3"], ["Te", "3b", 0.4695, 0, "1/6"]], "relaxed_in": "r²SCAN+rVV10", "starting_structure": "a calculated one from the Materials Project"}, "values": {"net_doping_per_cm3": [1e+18, 1e+19, 1e+20, 1e+21], "seebeck_coefficient_microvolt_per_K": {"300 K": [547, 349, 159, 43], "600 K": [620, 422, 226, 77], "900 K": [334, 465, 274, 110]}, "seebeck_coefficient_with_scattering_by_density_of_states_microvolt_per_K": {"300 K": [542, 345, 153, 15], "600 K": [592, 396, 196, 30], "900 K": [-43, 410, 226, 54]}, "seebeck_coefficient_by_axis_microvolt_per_K": {"a": {"300 K": [548, 350, 161, 43], "600 K": [623, 426, 230, 77], "900 K": [431, 470, 277, 110]}, "c": {"300 K": [545, 347, 155, 42], "600 K": [610, 412, 215, 76], "900 K": [129, 450, 263, 108]}}, "conductivity_over_relaxation_time_1e18_per_ohm_m_s": {"300 K": [0.027, 0.27, 2.7, 28], "600 K": [0.029, 0.29, 2.9, 28], "900 K": [0.041, 0.29, 2.9, 27]}, "conductivity_over_relaxation_time_by_axis_1e18_per_ohm_m_s": {"a": {"300 K": [0.028, 0.28, 2.9, 33], "600 K": [0.031, 0.31, 3.2, 32], "900 K": [0.041, 0.32, 3.2, 31]}, "c": {"300 K": [0.024, 0.24, 2.4, 20], "600 K": [0.024, 0.24, 2.4, 20], "900 K": [0.039, 0.23, 2.3, 20]}}, "undoped_seebeck_coefficient_microvolt_per_K": {"600 K": -501, "900 K": -358}, "undoped_seebeck_coefficient_with_scattering_by_density_of_states_microvolt_per_K": {"600 K": -715, "900 K": -463}, "undoped_seebeck_coefficient_by_axis_microvolt_per_K": {"a": {"600 K": -362, "900 K": -232}, "c": {"600 K": -669, "900 K": -507}}, "undoped_conductivity_over_relaxation_time_1e18_per_ohm_m_s": {"600 K": 0.0011, "900 K": 0.04}, "undoped_conductivity_over_relaxation_time_by_axis_1e18_per_ohm_m_s": {"a": {"600 K": 0.00094, "900 K": 0.032}, "c": {"600 K": 0.0015, "900 K": 0.055}}, "undoped_carriers_of_each_sign_per_cm3": {"600 K": 8700000000000000.0, "900 K": 3.2e+17}, "fermi_level_below_the_valence_band_top_eV": {"300 K": [-0.11, -0.05, 0.03, 0.27], "600 K": [-0.26, -0.14, 0.0, 0.26], "900 K": [-0.42, -0.24, -0.05, 0.24]}, "conductivity_mass_in_electron_masses": {"300 K": [1.1, 1.1, 1.0, 0.99], "600 K": [0.99, 0.98, 0.96, 1.0], "900 K": [0.98, 0.98, 0.97, 1.0]}, "seebeck_mass_in_electron_masses": {"300 K": [1.5, 1.5, 1.4, 1.4], "600 K": [1.3, 1.3, 1.3, 1.3], "900 K": [1.3, 1.3, 1.3, 1.3]}, "highest_power_factor_over_relaxation_time_1e10_W_per_m_K2_s": {"300 K": 7.1, "600 K": 17, "900 K": 33}, "doping_at_that_power_factor_per_cm3": {"300 K": 1e+20, "600 K": 3e+20, "900 K": 9e+20}, "seebeck_coefficient_at_that_power_factor_microvolt_per_K": {"300 K": 136, "600 K": 148, "900 K": 114}, "gap_of_these_bands_eV": 0.89}, "ground_state": {"method": "r²SCAN+rVV10", "program": "dft", "energy_above_hull_meV_per_atom": 9, "magnetic_order": "none"}, "notes_on_the_results": {"notes": ["The bands are r²SCAN's, corrected by a fit to HSE06's own levels at 37 k-points. Near the edges the fit misses a point that is left out of it by about 5 meV, on average.", "The bands have a gap of 0.89 eV, against a gap of 0.65 eV in r²SCAN with spin–orbit coupling.", "Within 0.3 eV of their top, the valence bands have maxima at a point near k = (0.06, 0, 0.03) (one valley, with one spin) and at A (one valley). Here k is in the reciprocal axes of the conventional cell. Valleys with a barrier of under 15 meV between them count as one. Where the coupling parts the spins, a valley that is named for a point may lie beside it. Where two bands cross, the interpolation can make the crossing look like a valley.", "The sums count the calculated bands' states within 1.2 eV of the band edges, with BoltzTraP2's limit on the Fermi function's argument (fd._FD_XMAX) set to 60. For the second set, our script finds the mean squared velocity at each energy in bins of 0.005 meV, on up to eight randomly shifted k-meshes.", "BoltzTraP2 interpolated the bands from 792 k-points that symmetry leaves distinct, and misses further points near the edges by about 1 meV. The crystal's lattice planes lie up to 10.3 Å apart, so each k-point near a band edge was put on a line of 12 across the zone, at right angles to those planes. As a check, the sums were repeated with lines of half as many, and with a Fourier series that is smoother from one line to the next, each time with other random shifts. That changes the given tables of Seebeck coefficients and conductivities by 5% or less, with a coefficient's size taken as at least 86 μV/K and at most 500.", "The undoped crystal's own electrons and holes change the coefficient by 10 μV/K or more up to 10¹⁸ per cm³ at 900 K, and the second set's often at heavier doping and lower temperature too. Those values hang on the gap, and on giving electrons and holes the same relaxation time.", "The undoped values hang on the gap, and the coefficient above all on the assumption that electrons and holes have the same relaxation time. At 600 K they hold only for a perfect crystal, since a real one's defects can outnumber so few carriers. At 300 K so few carriers cross the gap that they aren't given.", "The remaining notes are on the crystal's structure and ground state.", "The crystal lies 9 meV per atom above another structure of this formula, a measured one (COD 1537778) in space group F-43m."]}, "run_times": {"this_property": ["r²SCAN single point, 2 runs (6 atoms): 9 s (75 k-points) and 18 s (243 k-points) on 4 vCPUs (Intel Xeon Platinum 8488C).", "r²SCAN single point with band energies, 2 runs (6 atoms, 144 k-points): 12 s (bands at 18 k-points) and 29 s (bands at 113 k-points) on 4 vCPUs.", "r²SCAN+SOC single point with band energies, 11 runs (6 atoms, 144 k-points): from 10 s (bands at 31 k-points) to 69 s (bands at 112 k-points) on 16 vCPUs, summing to 6.9 min.", "r²SCAN+SOC single point with band energies, 3 runs (6 atoms, 144 k-points): from 19 s (bands at 7 k-points) to 62 s (bands at 5 k-points) on 4 vCPUs, summing to 2.0 min.", "Gaussian-process model of a hybrid's correction to the bands, 3 runs: 2 s each on 4 vCPUs (AMD EPYC), summing to 6 s.", "HSE06+SOC single point with band energies, 2 runs (6 atoms, 36 k-points, light settings): 2.0 min (bands at 12 k-points) and 4.3 min (bands at 18 k-points) on 16 vCPUs.", "BoltzTraP2, band interpolation and Boltzmann transport, 3 runs (6 atoms, 12 bands): from 27 s (792 irreducible k-points) to 43 s (633 irreducible k-points) on 4 vCPUs (Intel Xeon), summing to 1.9 min.", "BoltzTraP2, band interpolation and search for valleys (6 atoms, 12 bands, 237 irreducible k-points): 13 s on 4 vCPUs (Intel Xeon).", "Together these used 3.9 vCPU-hours."]}}